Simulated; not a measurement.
{"material": "amorphous Ge₂₅Si₆Te₄₁Se₂₈", "family": "selector and phase-change alloys", "design": {"base": "Te", "second": "Se", "second_percent": 28, "third": "Ge", "third_percent": 25, "fourth": "Si", "fourth_percent": 6}, "nominal_atomic_percent": {"Ge": 25.0, "Se": 28.0, "Si": 6.0, "Te": 41.0}, "method": "One cell of this glass, which learned potentials quenched from the melt and DFT then relaxed. One cell's values scatter about the glass's. The melts were cooled under a load, which was chosen to bring six trial glasses near their measured densities. So fast a quench leaves more disorder than a real glass has, and the composition may really crystallise or unmix. VASP then calculated the cells in r²SCAN+rVV10 at one k-point, without spin. A cell counts as relaxed if no force is over 0.15 eV/Å. A learned potential proposes how the ions follow a strain or a field, and directions in which it slides are pinned. That can leave one cell's modulus a fifth too high. The moduli are Voigt's averages, an upper bound. Neighbours are counted within 0.4 Å of the sum of their covalent radii but not across four-membered rings, and their means are over the atoms. The mean bond length averages each kind of bond's median. The formation energy is from the elements' crystals and molecules, whose runs had their own cutoff and k-meshes, with no correction. The electrons' responses are plain r²SCAN's. The spectrum is of independent electrons on a finer mesh, with the empty bands raised by HSE06's shift. Tauc's line is fitted where α is 100,000 to 400,000 per cm. The index is at 1550 nm, from that spectrum alone. The index leaves out the defects' absorption, below the Tauc gap or under 0.25 eV in r²SCAN. A nearly gapless cell's index can be a fifth from the others'.", "check_against_measurements": {"summary": "Against measurements on chalcogenide films and glasses, this method's mean error, and its root-mean-square error in a change, were: density 3% low and 4% (32 cases, and 1 with no value); Young's modulus 14% low and 20% (32 cases); index 7% high and 11% (18 cases); dielectric constant κ 4% high and 24% (8 cases, and 2 with no value); Tauc gap 22% low and 29% (27 cases). Over amorphous materials of all sorts, they were 1% high and 2% for 50 bond lengths, and 1% high and 13% for 53 coordination numbers. Between like materials the Tauc gap did no better than predicting no change. There were too few cases to judge dielectric constant κ. No formation energy or thermal conductivity was compared.", "properties": {"density": {"bar": "met", "least_change_taken_as_resolved": "10%"}, "Young's modulus": {"bar": "missed, with an error in a change of 20%, against a bar of 13% and 44% for predicting no change", "least_change_taken_as_resolved": "22%"}, "refractive index": {"bar": "missed, with an error in a change of 11%, against a bar of 3.5% and 22% for predicting no change", "least_change_taken_as_resolved": "13%"}, "mean bond length": {"bar": "missed, with an error in a change of 2.7% among films, against a bar of 2% and 22% for predicting no change", "least_change_taken_as_resolved": "4%"}, "mean coordination number": {"bar": "missed, with an error in a change of 13% (15% among films), against a bar of 10% and 69% for predicting no change", "least_change_taken_as_resolved": "17%"}}, "failed": {"Tauc gap, between like materials": "an error in a change of 29%, against a bar of 9% and 24% for predicting no change"}}, "atoms_in_the_cell": {"Ge": 25, "Se": 28, "Si": 6, "Te": 41}, "density_g_per_cm3": 4.714, "youngs_modulus_gpa": 17.331, "mean_coordination": 2.7, "mean_bond_length_angstrom": 2.545, "formation_energy_ev_per_atom": -0.076, "refractive_index": 3.327, "tauc_gap_ev": 0.822, "bulk_modulus_gpa": 12.143, "shear_modulus_gpa": 6.866, "hse06_gap_between_levels_at_gamma_ev": 1.141, "failures": ["It gave no response to a field. Its ε∞ was very uneven or far too large, as a level in the gap can make it, and is left out."], "structure_from_the_learned_potential": {"cubic_cell_side_angstrom": 14.919, "positions_angstrom": {"Ge": [[9.107, 12.788, 3.421], [12.615, 10.713, 3.661], [11.168, 5.189, 6.188], [0.476, 12.418, 0.31], [14.051, 6.833, 4.52], [5.178, 9.199, 10.28], [5.041, 2.464, 14.33], [10.217, 13.886, 9.8], [13.207, 3.423, 14.722], [8.289, 1.098, 12.169], [11.6, 6.045, 14.28], [1.58, 8.551, 14.711], [8.092, 4.309, 13.954], [6.025, 0.622, 13.041], [5.896, 14.569, 3.961], [13.693, 13.685, 3.391], [1.967, 7.534, 5.526], [8.225, 10.919, 11.433], [4.689, 1.563, 5.04], [6.412, 10.515, 14.361], [3.195, 10.403, 2.101], [14.422, 8.012, 12.393], [3.67, 10.5, 7.171], [1.952, 7.741, 9.133], [2.024, 1.495, 8.006]], "Se": [[0.546, 2.78, 14.607], [12.867, 5.248, 1.248], [12.32, 4.382, 12.729], [14.79, 8.504, 6.07], [6.021, 2.235, 6.905], [5.652, 9.489, 7.987], [5.076, 3.54, 3.749], [0.793, 9.566, 1.778], [9.829, 9.366, 1.617], [4.035, 0.016, 11.856], [10.263, 3.231, 7.219], [3.759, 2.672, 9.172], [14.831, 14.111, 13.396], [6.911, 6.952, 2.527], [7.384, 8.669, 11.022], [1.748, 10.032, 8.471], [12.309, 1.305, 0.42], [9.807, 14.179, 12.139], [4.076, 13.32, 3.054], [0.701, 6.525, 13.799], [6.424, 10.697, 1.963], [3.53, 1.286, 0.901], [9.274, 2.243, 13.996], [7.181, 5.548, 6.196], [3.0, 12.324, 14.717], [6.286, 4.103, 0.606], [2.639, 6.259, 7.405], [9.318, 6.087, 0.073]], "Si": [[7.862, 9.096, 2.645], [8.096, 6.694, 4.465], [4.141, 13.979, 0.884], [14.491, 0.741, 0.066], [6.83, 3.522, 5.201], [3.034, 2.01, 11.227]], "Te": [[13.613, 4.558, 5.71], [11.974, 8.052, 3.343], [0.943, 10.209, 12.752], [13.28, 12.046, 11.021], [12.763, 14.098, 9.271], [3.615, 3.906, 12.745], [6.47, 13.698, 14.845], [11.328, 3.88, 9.469], [3.865, 7.872, 0.875], [14.737, 11.788, 4.798], [6.478, 12.69, 10.539], [3.426, 13.044, 6.753], [12.031, 8.416, 13.341], [0.774, 14.725, 2.112], [10.38, 14.354, 5.348], [8.248, 9.08, 5.168], [14.844, 2.847, 8.713], [3.806, 9.228, 4.835], [10.652, 11.454, 5.384], [5.848, 7.866, 13.89], [8.426, 0.103, 8.38], [7.175, 12.896, 5.428], [12.715, 0.762, 4.7], [10.238, 5.516, 3.732], [9.786, 6.095, 9.862], [7.56, 0.667, 2.211], [8.848, 2.369, 4.172], [14.354, 7.32, 9.863], [10.858, 7.419, 7.496], [3.615, 7.284, 11.056], [0.512, 1.392, 11.036], [7.41, 4.966, 11.578], [1.798, 13.977, 8.929], [2.129, 1.535, 5.425], [1.419, 6.054, 3.487], [12.126, 12.481, 1.713], [9.089, 10.618, 13.912], [4.305, 11.307, 11.452], [7.799, 2.419, 10.02], [12.237, 9.922, 9.509], [9.717, 11.275, 9.23]]}}, "structure_relaxed_by_dft": {"cubic_cell_side_angstrom": 14.919, "positions_angstrom": {"Ge": [[9.068, 12.817, 3.377], [12.472, 10.643, 3.446], [11.329, 5.021, 6.186], [0.569, 12.398, 0.327], [14.104, 6.684, 4.396], [5.105, 9.282, 10.313], [5.074, 2.5, 14.343], [10.2, 13.959, 9.781], [13.224, 3.376, 14.613], [8.293, 1.189, 12.104], [11.603, 6.042, 14.234], [1.531, 8.458, 14.839], [8.086, 4.394, 13.874], [6.041, 0.682, 13.008], [5.916, 14.623, 3.996], [13.639, 13.686, 3.305], [2.036, 7.483, 5.481], [8.119, 11.0, 11.51], [4.655, 1.608, 5.031], [6.352, 10.598, 14.477], [3.018, 10.359, 2.24], [14.469, 7.944, 12.39], [3.58, 10.561, 7.187], [1.951, 7.688, 9.116], [1.948, 1.58, 8.005]], "Se": [[0.588, 2.764, 14.584], [12.788, 5.127, 1.213], [12.434, 4.473, 12.632], [14.812, 8.387, 5.944], [5.916, 2.232, 6.97], [5.576, 9.563, 8.005], [5.122, 3.624, 3.808], [0.654, 9.448, 1.874], [9.865, 9.316, 1.618], [4.046, 0.118, 11.767], [10.403, 3.094, 7.257], [3.62, 2.863, 9.199], [0.067, 14.06, 13.356], [6.967, 6.947, 2.641], [7.301, 8.733, 11.09], [1.658, 9.965, 8.435], [12.345, 1.207, 0.197], [9.827, 14.28, 12.125], [4.147, 13.312, 3.06], [0.7, 6.457, 13.846], [6.465, 10.672, 2.106], [3.602, 1.321, 0.964], [9.339, 2.369, 13.885], [7.286, 5.522, 6.297], [3.087, 12.373, 14.721], [6.338, 4.148, 0.589], [2.74, 6.252, 7.382], [9.302, 6.194, 14.87]], "Si": [[7.941, 9.087, 2.734], [8.199, 6.608, 4.532], [4.203, 14.012, 0.905], [14.562, 0.706, 14.908], [6.832, 3.511, 5.315], [2.983, 2.108, 11.241]], "Te": [[13.77, 4.402, 5.622], [11.966, 7.846, 3.235], [1.037, 10.098, 12.832], [13.176, 12.122, 11.089], [12.764, 14.102, 9.239], [3.632, 3.973, 12.781], [6.556, 13.792, 14.87], [11.289, 3.817, 9.572], [3.841, 7.886, 1.024], [14.655, 11.711, 4.614], [6.385, 12.754, 10.506], [3.16, 13.068, 6.635], [12.088, 8.43, 13.353], [0.779, 14.713, 2.078], [10.363, 14.316, 5.341], [8.467, 8.984, 5.266], [14.744, 2.896, 8.739], [3.869, 9.247, 4.85], [10.631, 11.429, 5.322], [5.797, 7.944, 13.979], [8.328, 0.091, 8.411], [7.185, 12.905, 5.431], [12.702, 0.764, 4.628], [10.287, 5.328, 3.721], [9.747, 6.079, 9.794], [7.593, 0.741, 2.238], [8.848, 2.282, 4.384], [14.37, 7.23, 9.873], [11.179, 7.256, 7.465], [3.619, 7.287, 11.048], [0.464, 1.425, 11.047], [7.335, 5.067, 11.52], [1.742, 14.055, 8.963], [2.086, 1.534, 5.41], [1.562, 5.921, 3.48], [12.012, 12.584, 1.618], [9.073, 10.666, 13.932], [4.228, 11.373, 11.52], [7.714, 2.468, 9.957], [12.108, 10.026, 9.598], [9.621, 11.313, 9.299]]}}, "run_times": ["melt and quench on a learned NEP in LAMMPS, and an anneal on PET-MAD-S 1.6, 6 runs (100 atoms): 1,037 to 1,183 s each on 4 vCPUs (AMD EPYC).", "r²SCAN+rVV10 relaxation in VASP, 6 runs (100 atoms): 692 to 1,459 s each on 16 vCPUs (AMD EPYC, Intel Xeon).", "r²SCAN response to a field in VASP, 4 runs (100 atoms): 2,112 to 3,708 s each on 16 vCPUs (AMD EPYC).", "r²SCAN+rVV10 force constants in VASP, 4 runs (100 atoms): 742 to 904 s each on 16 vCPUs (AMD EPYC).", "r²SCAN+rVV10 elastic constants in VASP, 6 runs (100 atoms): 813 to 1,471 s each on 16 vCPUs (AMD EPYC, Intel Xeon).", "HSE06 levels in VASP, 4 runs (100 atoms): 189 to 248 s each on 16 vCPUs (AMD EPYC, Intel Xeon).", "r²SCAN optical spectrum in VASP, 4 runs (100 atoms): 573 to 867 s each on 16 vCPUs (AMD EPYC, Intel Xeon)."]}